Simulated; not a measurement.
{"material": "amorphous SiO₂/largely crystalline HfO₂ with an oxide layer of 75% Sm and 25% Zr", "family": "dipole layers between amorphous silica and largely crystalline hafnia", "design": {"dopant": "Zr", "codopant": "Sm", "share": 75}, "added_cations_1e14_per_cm2": {"Sm": 5.44, "Zr": 1.81}, "method": "Learned potentials made this structure. NEP89 quenched the two films, and PET-MAD relaxed them, and then, with every mass set to 25 u, melted the middle of the stack at 5000 K, held it at 3200 K for 4.5 ps, cooled it to 1400 K in 9 ps and then to 100 K, and relaxed it. r²SCAN in our DFT code at 500 eV (PAW, Γ point, dipole correction) then relaxed it for up to 12 steps, towards 0.12 eV/Å. Atoms tagged 0 stayed where the potentials put them, and those tagged 2 moved as one body. The undoped stacks' and crystalline oxides' values were calculated beforehand in our DFT code, with the same PAW files. A threshold shift is the vacuum step of a blank, which is the same stack with a layer of HfO₂, less this stack's. The learned potential is poor for open 4f shells, so it melted Y in place of Sm, and only the DFT relaxation tells the two apart. There Sm is trivalent, with its 4f electrons held in the core, so their levels are left out of the gap.", "check_against_measurements": "This method missed its check: for six elements, differences between mean shifts were 0.32 V off, where 0.25 was allowed and predicting no change gives 0.44. That supports a large change's direction, and not its size. The other quantities are unchecked. No measured shift was compared for Sm. No measured shift was compared for Zr.", "limits": "There is no silicon channel, gate metal or fixed charge, and the layer was put at the interface by hand. The potentials have no explicit long-range electrostatics. PET-MAD's energies favour large dipoles more than r²SCAN's do, so it probably exaggerates differences between layers. The slab's free faces can set its gap. The melt's height is fixed by an assumed volume for each oxide, which the added thickness mostly repeats.", "note": "This is one small glass. Its step scatters from glass to glass by 0.6 to 1.2 V, depending on the layer, so only the mean of many is a prediction. A state's shares are as our DFT code divides it among the atoms, and another division would give other shares.", "caution": "Some of these results are doubtful; see the notes after them.", "zero_of_the_shifts": "The blank only adds HfO₂ to HfO₂, which should shift nothing, yet its vacuum step lies 0.26 ± 0.05 V from that of the stack with no layer, for an unknown cause. So the zero of these shifts is unsure by about that much, and those from the blank were mostly more negative than the measured ones.", "threshold_shift_of_all_cells_V": {"mean": -0.406, "standard_error": 0.067, "cells": 128, "mean_from_the_stack_with_no_layer": -0.142}, "r2SCAN": {"vacuum_step_hafnia_less_silica_eV": -2.462, "slab_gap_eV": 3.662, "highest_filled_state_shares": {"O": 0.94, "Si": 0.01, "Hf": 0.01, "Sm": 0.03, "Zr": 0.01}, "lowest_empty_state_shares": {"O": 0.39, "Si": 0.0, "Hf": 0.61, "Sm": 0.0, "Zr": 0.0}, "threshold_shift_V": 1.196, "largest_force_left_eV_per_angstrom": 0.112, "dopants": {"Sm": {"effective_coordination_number": 5.29, "oxygen_bond_angstrom": 2.321, "share_of_its_oxygens_on_Si": 0.29, "share_of_its_oxygens_on_Hf": 0.58}, "Zr": {"effective_coordination_number": 4.88, "oxygen_bond_angstrom": 2.053, "share_of_its_oxygens_on_Si": 0.09, "share_of_its_oxygens_on_Hf": 0.64}}, "Si_O_Si_bridges": 44, "oxygens_on_one_Si": 9, "O_O_bonds": 0}, "structure_from_the_learned_potentials": {"cell_angstrom": [10.5, 10.5, 29.0], "elements": "O O Si O O O O O O Si Si O Si Si Si O O O Si O O O Si O O O Si Si O O Si O O O Si O Si O O Si O O O O O Si O Si O Si Si O O Si Si Si O O O O O Si O O O O Si Si O O O O Hf O O Hf Hf O O Hf O O O Hf O O O O O O O O O Hf O O O Hf Hf O O Hf O Hf O O Hf O Hf O Hf O O O Hf O Hf Hf O O O O O Hf Hf O Hf Hf Hf Hf O O O O O O Hf O O O O Hf O O O Sm Zr Sm O O Sm O O Sm O O Zr O Sm O O O O Sm O", "tags": "011110111000001011111011111000010110111000100010011000110110111011010101211221211111222112112222112221111222212121111222221121121111112211222222111111111111111111111", "positions_angstrom": [[4.499, 5.243, 7.899], [1.784, 2.547, 9.742], [4.847, 3.003, 11.534], [6.887, 10.462, 12.446], [1.709, 8.014, 10.97], [5.368, 9.921, 7.729], [6.238, 2.23, 11.876], [0.082, 9.36, 9.623], [8.049, 4.724, 10.629], [0.792, 3.009, 8.549], [7.914, 2.068, 6.275], [8.447, 5.785, 8.408], [2.76, 0.124, 5.535], [0.438, 2.083, 5.764], [7.79, 6.128, 9.819], [2.792, 8.955, 5.121], [2.225, 5.74, 12.256], [8.529, 7.513, 10.231], [9.2, 4.897, 13.129], [7.626, 4.888, 13.455], [9.683, 8.977, 12.042], [0.823, 3.657, 5.38], [3.948, 8.005, 13.619], [6.077, 1.013, 9.738], [8.034, 10.078, 10.272], [4.93, 4.072, 10.311], [2.151, 1.844, 11.193], [3.788, 9.513, 7.922], [1.086, 4.467, 7.83], [6.609, 2.054, 5.27], [2.963, 7.455, 5.952], [4.108, 6.534, 14.377], [4.731, 3.863, 5.645], [4.542, 3.718, 12.988], [4.791, 5.462, 9.487], [4.02, 1.155, 5.116], [2.813, 6.88, 11.312], [9.565, 6.316, 12.445], [5.336, 8.797, 13.964], [8.201, 5.135, 6.951], [9.337, 1.757, 5.522], [6.716, 5.608, 6.382], [1.671, 2.542, 12.592], [8.079, 3.522, 6.979], [2.84, 0.066, 7.154], [6.01, 0.874, 8.144], [6.178, 6.31, 9.716], [5.057, 2.26, 5.802], [9.622, 5.495, 6.181], [8.999, 3.39, 10.702], [7.154, 0.859, 11.004], [3.342, 8.028, 7.429], [1.396, 0.926, 5.074], [5.08, 5.308, 6.37], [1.633, 9.456, 10.236], [9.295, 7.784, 13.037], [7.493, 1.018, 7.466], [1.614, 0.298, 11.176], [4.013, 7.728, 12.046], [1.676, 6.366, 5.969], [3.507, 6.287, 9.978], [6.821, 9.362, 13.605], [9.912, 3.302, 9.381], [4.261, 6.503, 5.571], [3.046, 9.593, 9.395], [9.708, 3.657, 12.179], [0.707, 5.04, 6.318], [9.198, 9.008, 10.455], [0.707, 1.94, 7.346], [8.541, 2.106, 14.682], [5.08, 1.998, 7.415], [8.408, 1.922, 10.896], [9.12, 4.735, 22.387], [6.182, 4.427, 15.62], [8.069, 2.138, 17.816], [3.869, 2.148, 23.492], [7.369, 2.149, 23.494], [1.55, 3.168, 15.64], [5.618, 6.097, 23.867], [9.135, 8.764, 18.472], [2.186, 0.187, 20.228], [5.265, 7.329, 16.613], [4.149, 7.98, 19.139], [7.421, 0.988, 19.681], [0.365, 8.871, 22.111], [9.121, 3.292, 23.916], [3.868, 8.87, 22.108], [5.529, 5.403, 20.106], [5.726, 10.304, 20.206], [3.873, 6.149, 21.908], [10.101, 4.676, 14.475], [7.49, 4.666, 18.356], [7.363, 8.869, 22.109], [9.113, 9.983, 22.394], [7.367, 6.15, 21.908], [9.114, 0.849, 23.866], [2.087, 4.875, 20.349], [0.542, 6.084, 19.724], [5.616, 9.987, 22.397], [7.373, 3.62, 22.1], [2.118, 3.29, 23.91], [0.252, 0.959, 19.806], [7.392, 9.82, 15.045], [3.403, 6.598, 16.406], [9.247, 4.875, 20.256], [0.369, 6.151, 21.907], [5.621, 4.737, 22.385], [5.617, 0.852, 23.873], [0.365, 7.394, 23.497], [3.503, 2.744, 18.467], [3.867, 7.395, 23.497], [2.501, 8.496, 16.876], [9.113, 8.538, 23.921], [0.047, 5.035, 17.829], [9.204, 3.55, 18.649], [9.085, 10.124, 20.195], [7.483, 6.085, 19.728], [0.367, 2.147, 23.49], [2.116, 6.095, 23.863], [3.871, 3.619, 22.098], [2.117, 0.848, 23.864], [0.365, 0.9, 21.907], [7.642, 10.177, 17.951], [4.157, 1.228, 19.732], [7.363, 7.394, 23.498], [9.428, 7.297, 19.754], [1.067, 8.904, 15.393], [2.116, 9.982, 22.392], [10.12, 6.127, 15.996], [3.682, 6.227, 19.856], [8.254, 6.435, 16.118], [6.061, 1.756, 15.963], [1.642, 6.3, 15.461], [9.061, 2.179, 20.15], [3.874, 0.9, 21.909], [2.116, 8.538, 23.919], [2.389, 9.147, 18.752], [7.234, 7.756, 18.749], [7.364, 0.9, 21.91], [0.369, 3.62, 22.096], [5.614, 8.541, 23.926], [2.12, 4.734, 22.385], [9.117, 6.097, 23.865], [5.619, 3.294, 23.912], [2.6, 5.794, 18.159], [0.221, 2.15, 14.223], [7.82, 0.965, 16.108], [5.644, 3.471, 17.407], [1.803, 7.608, 19.961], [7.659, 7.946, 13.316], [2.686, 4.563, 13.932], [10.119, 7.827, 14.429], [3.689, 4.529, 16.331], [6.536, 3.058, 14.025], [0.581, 2.506, 18.537], [10.315, 7.977, 17.013], [2.087, 3.767, 17.448], [0.438, 9.96, 18.47], [5.65, 8.984, 17.91], [2.643, 8.777, 14.153], [3.914, 10.457, 18.246], [3.761, 1.866, 11.198], [0.376, 0.189, 15.221], [6.534, 6.387, 14.94], [5.882, 2.259, 19.444]]}, "structure_after_r2SCAN": {"cell_angstrom": [10.5, 10.5, 29.0], "elements": "O O Si O O O O O O Si Si O Si Si Si O O O Si O O O Si O O O Si Si O O Si O O O Si O Si O O Si O O O O O Si O Si O Si Si O O Si Si Si O O O O O Si O O O O Si Si O O O O Hf O O Hf Hf O O Hf O O O Hf O O O O O O O O O Hf O O O Hf Hf O O Hf O Hf O O Hf O Hf O Hf O O O Hf O Hf Hf O O O O O Hf Hf O Hf Hf Hf Hf O O O O O O Hf O O O O Hf O O O Sm Zr Sm O O Sm O O Sm O O Zr O Sm O O O O Sm O", "tags": "011110111000001011111011111000010110111000100010011000110110111011010101211221211111222112112222112221111222212121111222221121121111112211222222111111111111111111111", "positions_angstrom": [[4.499, 5.243, 7.899], [1.787, 2.577, 9.744], [4.904, 3.003, 11.46], [7.115, 10.625, 12.614], [1.779, 8.072, 10.995], [5.368, 9.921, 7.729], [6.282, 2.215, 11.773], [0.138, 9.366, 9.582], [8.111, 4.754, 10.651], [0.792, 3.009, 8.549], [7.914, 2.068, 6.275], [8.447, 5.785, 8.408], [2.76, 0.124, 5.535], [0.438, 2.083, 5.764], [7.829, 6.148, 9.824], [2.792, 8.955, 5.121], [2.324, 5.846, 12.271], [8.582, 7.531, 10.25], [9.5, 4.914, 13.084], [7.94, 4.784, 13.441], [9.88, 9.014, 12.008], [0.823, 3.657, 5.38], [4.143, 8.072, 13.574], [6.178, 0.973, 9.734], [8.117, 10.096, 10.363], [4.971, 4.092, 10.268], [2.232, 1.856, 11.147], [3.788, 9.513, 7.922], [1.086, 4.467, 7.83], [6.609, 2.054, 5.27], [2.963, 7.455, 5.952], [4.309, 6.614, 14.341], [4.731, 3.863, 5.645], [4.669, 3.696, 12.928], [4.83, 5.492, 9.466], [4.02, 1.155, 5.116], [2.906, 6.958, 11.3], [9.743, 6.384, 12.458], [5.556, 8.819, 13.912], [8.201, 5.135, 6.951], [9.337, 1.757, 5.522], [6.716, 5.608, 6.382], [1.866, 2.569, 12.567], [8.079, 3.522, 6.979], [2.84, 0.066, 7.154], [6.01, 0.874, 8.144], [6.216, 6.329, 9.731], [5.057, 2.26, 5.802], [9.622, 5.495, 6.181], [9.086, 3.435, 10.694], [7.255, 0.9, 11.019], [3.342, 8.028, 7.429], [1.396, 0.926, 5.074], [5.08, 5.308, 6.37], [1.67, 9.488, 10.226], [9.551, 7.856, 13.055], [7.493, 1.018, 7.466], [1.646, 0.33, 11.17], [4.135, 7.8, 12.003], [1.676, 6.366, 5.969], [3.561, 6.334, 9.97], [7.04, 9.447, 13.701], [9.882, 3.276, 9.314], [4.261, 6.503, 5.571], [3.079, 9.62, 9.4], [9.982, 3.752, 12.049], [0.707, 5.04, 6.318], [9.282, 9.015, 10.458], [0.707, 1.94, 7.346], [8.798, 2.052, 14.674], [5.08, 1.998, 7.415], [8.51, 1.975, 11.022], [9.586, 4.868, 22.423], [6.396, 4.39, 15.52], [8.468, 2.259, 17.827], [4.334, 2.282, 23.528], [7.834, 2.282, 23.53], [1.757, 3.15, 15.772], [6.083, 6.231, 23.903], [9.572, 8.846, 18.536], [2.642, 0.266, 20.27], [5.59, 7.202, 16.634], [4.605, 8.098, 19.146], [7.848, 1.068, 19.728], [0.83, 9.005, 22.147], [9.587, 3.426, 23.952], [4.334, 9.004, 22.144], [5.981, 5.519, 20.13], [6.17, 10.407, 20.266], [4.338, 6.282, 21.944], [10.455, 4.715, 14.409], [7.969, 4.798, 18.384], [7.828, 9.003, 22.145], [9.578, 10.117, 22.43], [7.832, 6.284, 21.944], [9.579, 0.982, 23.902], [2.528, 5.0, 20.396], [0.989, 6.184, 19.738], [6.082, 10.121, 22.433], [7.838, 3.754, 22.136], [2.583, 3.424, 23.946], [0.696, 1.022, 19.844], [7.475, 9.809, 15.233], [3.696, 6.622, 16.387], [9.708, 4.968, 20.297], [0.834, 6.285, 21.943], [6.086, 4.87, 22.421], [6.083, 0.986, 23.909], [0.831, 7.528, 23.533], [3.915, 2.826, 18.533], [4.332, 7.528, 23.533], [2.888, 8.55, 16.904], [9.578, 8.672, 23.957], [0.459, 5.087, 17.849], [9.63, 3.622, 18.709], [9.539, 10.216, 20.254], [7.94, 6.206, 19.753], [0.832, 2.281, 23.527], [2.582, 6.229, 23.899], [4.336, 3.753, 22.134], [2.582, 0.982, 23.9], [0.83, 1.034, 21.943], [8.117, 10.272, 18.015], [4.601, 1.312, 19.77], [7.829, 7.528, 23.534], [9.859, 7.387, 19.826], [1.364, 8.868, 15.461], [2.582, 10.116, 22.428], [10.407, 6.121, 15.998], [4.133, 6.355, 19.871], [8.558, 6.454, 16.026], [6.381, 1.735, 16.119], [1.886, 6.487, 15.492], [9.488, 2.255, 20.189], [4.34, 1.034, 21.946], [2.582, 8.671, 23.956], [2.853, 9.242, 18.765], [7.685, 7.837, 18.717], [7.83, 1.034, 21.946], [0.834, 3.754, 22.132], [6.079, 8.675, 23.962], [2.586, 4.868, 22.421], [9.582, 6.231, 23.901], [6.085, 3.428, 23.948], [3.036, 5.851, 18.203], [0.5, 2.056, 14.271], [8.157, 1.0, 16.188], [6.042, 3.611, 17.48], [2.257, 7.702, 19.973], [7.932, 8.083, 13.365], [2.817, 4.575, 13.915], [10.397, 7.882, 14.432], [3.907, 4.576, 16.262], [6.743, 2.911, 13.956], [1.004, 2.575, 18.619], [10.64, 7.956, 17.079], [2.451, 3.798, 17.501], [0.887, 10.024, 18.506], [6.074, 9.059, 17.692], [2.89, 8.895, 14.152], [4.352, 10.566, 18.262], [3.839, 1.856, 11.09], [0.555, 0.121, 15.388], [6.786, 6.375, 14.785], [6.323, 2.349, 19.538]]}, "notes_on_the_results": {"known_limit": "Where our DFT code holds a lanthanide's 4f shell in the core, it uses pslibrary's PAW files with an added f projector. That projector was set by agreement with VASP, so a repeat in VASP isn't wholly independent. "}, "run_times": ["melt and quench of 2 cells with the learned potential PET-MAD, 64 runs (165 atoms): 2,221 to 6,675 s each on 4 vCPUs (AMD EPYC, Intel Xeon).", "r²SCAN relaxation in our DFT code, 128 runs (165 atoms): 161 to 1,222 s each on 16 vCPUs (AMD EPYC, Intel Xeon).", "HSE06 single point in our DFT code, 4 runs (165 atoms): 526 to 1,057 s each on 16 vCPUs (AMD EPYC, Intel Xeon)."]}